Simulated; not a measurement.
{"formula": "NiP2", "space_group": "C2/c", "property": "relaxed structure and ground state", "method": {"name": "LAK", "program": "VASP 6.6.1", "in_general": "The crystal is relaxed with density functional theory in VASP, a plane-wave PAW code, using LAK, a meta-GGA functional, with spin. DFT starts from a learned potential's guess (PET-MAD or PET-OMat) where that lies near the starting structure, and from the starting structure too where the guess goes far. A few collinear magnetic orders are tried wherever a moment survives, and the relaxation keeps the starting symmetry unless such an order lowers it. All this is at 0 K, for perfectly ordered crystals, without zero-point energy, spin–orbit coupling, a Hubbard U or long-range dispersion forces. VASP gives the energies, forces and stresses, and our own optimiser moves the atoms and the cell, with the stress corrected for the finite cutoff."}, "structure": {"cell": {"a": 6.682, "b": 5.618, "c": 5.66, "beta": 119.15}, "sites": [["Ni", "4c", 0.25, 0.25, 0], ["P", "8f", 0.1888, 0.1186, 0.3317]], "relaxed_in": "LAK", "starting_structure": "a measured one from the Crystallography Open Database", "before_relaxation": {"space_group": "C2/c", "cell": {"a": 6.352, "b": 5.604, "c": 5.621, "beta": 119.62}, "sites": [["Ni", "4c", 0.25, 0.25, 0], ["P", "8f", 0.1995, 0.1153, 0.3361]]}}, "values": {"volume_Å3_per_atom": 15.46, "density_g_per_cm3": 4.32, "formation_energy_eV_per_atom": -0.343, "band_gap_eV": 0.73, "least_direct_gap_eV": 0.79, "magnetic_order": "none"}, "measured": ["Measured at an unlisted temperature: a = 6.352 Å, b = 5.604 Å, c = 5.621 Å and β = 119.62° (Kristallografiya 45, 974, 2000; COD 1526196). The relaxed volume is 6.7% larger. In the measured cell, the relaxed fractional coordinates put every atom within 0.07 Å of its measured place."], "notes_on_the_results": {"notes": ["Relaxed NiP₂: space group C2/c, 6 atoms in the primitive cell, 15.46 Å³ per atom, 4.32 g/cm³", "Neighbours: Ni has 4 P at 2.23 Å [NiP₄ square]. P has 2 P at 2.22 and 2.23 Å and 2 Ni at 2.23 Å. The shortest Ni–Ni distance is 3.16 Å.", "Formation energy: −0.343 eV per atom, from ferromagnetic fcc Ni (space group Fm-3m) and black P (space group Cmce; measured enthalpies start from red P or else from white P, which lies higher).", "Magnetism: no moments survive from a start with parallel spins.", "Band gap (LAK): 0.73 eV, indirect, from a point near k = (0.43, 0.14, −0.41) to a point near k = (0.5, 0, −0.62). At their nearest, the two edges' k-points lie 0.29 Å⁻¹ apart. The least direct gap is 0.79 eV, at a point near k = (0.51, 0, −0.61). Here k is in the reciprocal axes of the conventional cell."]}, "run_times": {"this_calculation": ["VASP, LAK single point, 2 runs (6 atoms): 47 s (60 k-points, spin-polarised, light settings) and 90 s (216 k-points) on 4 vCPUs (AMD EPYC).", "The learned potential PET-OMat, finite-difference Hessian to precondition DFT's relaxation (6 atoms): 5 s on 4 vCPUs (AMD EPYC).", "VASP, LAK relaxation (6 atoms, 60 k-points, 5 steps): 2.5 min on 4 vCPUs (AMD EPYC).", "VASP, LAK single point with band energies (6 atoms, 216 k-points, bands at 387 k-points): 6.0 min on 16 vCPUs (AMD EPYC).", "Together these used 1.9 vCPU-hours."]}}